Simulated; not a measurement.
{"formula": "RbMg2In2Cl7", "space_group": "C2/m", "property": "spin–orbit splittings at the band edges", "method": {"name": "r²SCAN with spin–orbit coupling", "program": "dft", "known_error": "In our tests on 11 semiconductors with no atom heavier than tellurium, r²SCAN's split-off energies were typically 5% under the measured ones (in Carrier and Wei, arXiv:cond-mat/0403409), while its gaps are usually too narrow, and its spin splittings have had only one test against measurement (Sakano et al., arXiv:1205.3005)."}, "notes": ["The bands, and so the gap, were made self-consistent with spin–orbit coupling, with no atom moved.", "The crystal has an inversion, which with time reversal keeps every level twofold, so no band's spins are split.", "Coordinates of k are in the reciprocal axes of the conventional cell.", "The remaining notes are on the crystal's structure and ground state.", "The gap of a halide in r²SCAN+rVV10 is typically 25 to 35% too narrow, by our tests."], "structure": {"cell": {"a": 7.014, "b": 6.988, "c": 13.034, "beta": 100.67}, "sites": [["Rb", "2a", 0, 0, 0], ["Mg", "4i", 0.4299, 0, 0.8033], ["In", "4i", 0.1838, 0, 0.3731], ["Cl", "2b", 0, 0.5, 0], ["Cl", "4i", 0.381, 0, 0.6119], ["Cl", "8j", 0.1864, 0.252, 0.8077]], "relaxed_in": "r²SCAN+rVV10", "starting_structure": "a calculated one from the Alexandria database"}, "values": {"r²SCAN_gap_without_the_coupling_eV": 3.74, "r²SCAN_gap_with_the_coupling_eV": 3.71, "valence_top_at": "zone-boundary point k = (0.5, 0.5, −0.5)", "conduction_bottom_at": "zone-boundary point k = (0.5, 0.5, −0.5)", "valence_spin_splitting_meV": 0, "valence_spin_splitting_coefficient_α_eV_Å": 0, "conduction_spin_splitting_meV": 0, "conduction_spin_splitting_coefficient_α_eV_Å": 0}, "ground_state": {"method": "r²SCAN+rVV10", "program": "dft", "energy_above_hull_meV_per_atom": 26, "magnetic_order": "none"}, "notes_on_the_results": {"notes": ["Without the coupling, neither edge is a threefold level that lies clear of the other bands, so no split-off energy is given."]}, "run_times": {"this_property": ["r²SCAN single point, 2 runs (12 atoms): 13 s (32 k-points) and 30 s (147 k-points) on 4 vCPUs (Intel Xeon).", "r²SCAN single point with band energies (12 atoms, 32 k-points, bands at 75 k-points): 12 s on 16 vCPUs (Intel Xeon).", "r²SCAN single point with band energies (12 atoms, 32 k-points, bands at 8 k-points): 15 s on 4 vCPUs (Intel Xeon).", "r²SCAN+SOC single point with band energies (12 atoms, 32 k-points, with a search for the band edges over many further k-points): 18 s on 16 vCPUs (Intel Xeon).", "Together these used 12 vCPU-minutes."]}}